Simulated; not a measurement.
{"formula": "WPt2", "space_group": "Cmcm", "property": "relaxed structure and formation energy", "method": {"name": "r²SCAN", "program": "our DFT code", "known_error": "On alloys and other crystals with few anions or none in our tests, it missed measured formation enthalpies by 0.05 eV per atom and volumes by 1.5% on average. Its competing phases and elements may have used any of our builds. Put on one zero, their energies agreed within 0.13 meV per atom in nine of ten, but about one magnetic run in fifty ended in another state."}, "notes": ["A learned potential took the relaxation's first steps, and DFT finished it. No distortion of lower symmetry was looked for, except any that an order of spins or orbitals brings, so the crystal may be unstable against one.", "The values with spin–orbit coupling rest on a further run, with no atom moved. All the others leave it out. In our tests on six compounds, our DFT code and VASP differed by 0.01 eV per atom on average in the coupling's effect on the formation energy.", "The hull is built from a list of measured and predicted phases of these elements, in the same method. Most of those were relaxed by a learned potential and then loosely by DFT, which in a few left the potential's cell as it was.", "In our tests the cohesive energies of 22 transition metals missed by 0.4 eV per atom on average, and a compound carries its elements' errors in proportion.", "The states at the Fermi level are averaged over about 0.1 eV.", "The formation energy is relative to bcc W and fcc Pt."], "structure": {"cell": {"a": 8.317, "b": 4.836, "c": 4.538}, "sites": [["W", "4c", 0, 0.1797, 0.25], ["Pt", "8g", 0.1643, 0.6771, 0.25]], "relaxed_in": "r²SCAN", "before_relaxation": {"source": "a calculated one from the Alexandria database", "space_group": "Cmcm", "cell": {"a": 8.377, "b": 4.868, "c": 4.575}, "sites": [["W", "4c", 0, 0.1791, 0.25], ["Pt", "8g", 0.1641, 0.6767, 0.25]]}}, "values": {"formation_energy_eV_per_atom": -0.343, "energy_above_hull_meV_per_atom": 5, "cohesive_energy_eV_per_atom": 6.79, "band_gap_eV": 0.0, "states_at_fermi_level_per_eV_per_atom": 0.38, "unenhanced_sommerfeld_coefficient_mJ_per_K2_per_mol_of_atoms": 0.89, "density_g_per_cm3": 20.89, "volume_Å3_per_atom": 15.21, "magnetic_order": "none", "formation_energy_with_spin_orbit_eV_per_atom": -0.315, "band_gap_with_spin_orbit_eV": 0.0, "states_at_fermi_level_with_spin_orbit_per_eV_per_atom": 0.41, "dimensions_of_bonding": 3, "is_polar": false, "nearest_neighbours_Å": {"Pt–Pt": 2.73, "W–Pt": 2.74}, "neighbours": {"W": "10 Pt (4 at 2.74, 2 at 2.77 and 4 at 2.79 Å) and 2 W at 2.86 Å [anticuboctahedron]", "Pt": "7 Pt at 2.73 to 2.84 Å and 5 W (2 at 2.74, 1 at 2.77 and 2 at 2.79 Å) [anticuboctahedron]"}, "lowest_mixture_of_other_formulas": [{"formula": "WPt3", "space_group": "Pmmn", "share_of_atoms": 0.667, "formation_energy_eV_per_atom": -0.288, "structure_is_from": "Alexandria"}, {"formula": "WPt", "space_group": "Pmma", "share_of_atoms": 0.333, "formation_energy_eV_per_atom": -0.243, "structure_is_by_analogy": true}], "energy_above_that_mixture_meV_per_atom": -70}, "notes_on_the_results": {"notes": ["The crystal lies 5 meV per atom above another structure of this formula, one from the Materials Project in space group Immm. That structure has a formation energy of −0.348 eV per atom and 15.2 Å³ per atom, and is listed with 3 atoms in its primitive cell. On its own mesh of k-points, that structure's gap is zero in r²SCAN. The Materials Project or the COD lists a sample in that space group.", "No lower state came from starting with parallel spins."]}, "run_times": {"relaxation_and_ground_state": ["The learned potential PET-MAD, first guess at the structure, which DFT may not use (6 atoms): 14 s on 4 vCPUs (AMD EPYC).", "Our DFT code, r²SCAN single point, 5 runs (6 atoms): from 6 s (90 k-points, spin-polarised) to 14 s (360 k-points, spin-polarised, light settings) on 4 vCPUs (AMD EPYC), summing to 46 s.", "Our DFT code, r²SCAN relaxation (6 atoms, 448 k-points, 5 steps): 11 s on 4 vCPUs (AMD EPYC).", "Our DFT code, r²SCAN relaxation (6 atoms, 1,024 k-points, 4 steps): 10 s on 16 vCPUs (AMD EPYC).", "Our DFT code, r²SCAN single point with band energies (6 atoms, 504 k-points, bands at 386 k-points): 10 s on 16 vCPUs (Intel Xeon).", "Our DFT code, r²SCAN single point with density of states (6 atoms, 216 k-points, 1,728-point k-mesh for the density of states): 14 s on 4 vCPUs (AMD EPYC).", "Our DFT code, r²SCAN+SOC single point with density of states (6 atoms, 216 k-points, 1,728-point k-mesh for the density of states): 15 s on 16 vCPUs (AMD EPYC).", "Together these used 15 vCPU-minutes."]}}